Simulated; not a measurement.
{"material": "amorphous Ta₇₂W₂₈ oxide", "family": "optical oxide films and glasses", "design": {"base": "Ta", "second": "W", "second_percent": 28, "third": null, "third_percent": 0, "fourth": null, "fourth_percent": 0}, "nominal_atomic_percent": {"O": 72.53, "Ta": 19.78, "W": 7.69}, "method": "One cell of this glass, which learned potentials quenched from the melt and DFT then relaxed. One cell's values scatter about the glass's. Springs kept the hot anions from pairing. So fast a quench leaves more disorder than a real glass has, and the composition may really crystallise or unmix. VASP then calculated the cells in r²SCAN+rVV10 at one k-point, without spin. A cell counts as relaxed if no force is over 0.15 eV/Å. A learned potential proposes how the ions follow a strain or a field, and directions in which it slides are pinned. That can leave one cell's modulus a fifth too high. The moduli are Voigt's averages, an upper bound. Neighbours are counted within 1.32 times the cation's usual distance to its three nearest anions, and their means are over the cations. The mean bond length averages each kind of bond's median. The formation energy is from the elements' crystals and molecules, whose runs had their own cutoff and k-meshes, with no correction. The electrons' responses are plain r²SCAN's. The spectrum is of independent electrons on a finer mesh, with the empty bands raised by HSE06's shift. Tauc's line is fitted where α is 30,000 to 200,000 per cm, and no gap is given where it ends well below the cells' lowest transitions. The index is at 633 nm, from ε∞ in a finite field, with that spectrum's dispersion.", "check_against_measurements": {"summary": "Against measurements on dense films and bulk glasses of oxides and oxynitrides, this method's mean error, and its root-mean-square error in a change, were: density 1% low and 5% (45 cases); Young's modulus 18% low and 21% (29 cases); index 1% high and 3% (34 cases); dielectric constant κ 3% low and 37% (76 cases); Tauc gap 13% low and 23% (31 cases, and 1 with no value). Over amorphous materials of all sorts, they were 1% high and 2% for 50 bond lengths, and 1% high and 13% for 53 coordination numbers. No formation energy or thermal conductivity was compared.", "properties": {"density": {"bar": "met", "least_change_taken_as_resolved": "12%"}, "Young's modulus": {"bar": "missed, with an error in a change of 21% (23% among films), against a bar of 11% and 64% for predicting no change", "least_change_taken_as_resolved": "26%"}, "refractive index": {"bar": "missed, with an error in a change of 4.1% among films, against a bar of 3.5% and 19% for predicting no change", "least_change_taken_as_resolved": "7%"}, "dielectric constant κ": {"bar": "missed, with an error in a change of 37% (45% among films), against a bar of 15% and 90% for predicting no change", "least_change_taken_as_resolved": "57%"}, "Tauc gap": {"bar": "missed, with an error in a change of 23%, against a bar of 9% and 39% for predicting no change", "least_change_taken_as_resolved": "26%"}, "mean bond length": {"bar": "missed, with an error in a change of 2.7% among films, against a bar of 2% and 22% for predicting no change", "least_change_taken_as_resolved": "4%"}, "mean coordination number": {"bar": "missed, with an error in a change of 13% (15% among films), against a bar of 10% and 69% for predicting no change", "least_change_taken_as_resolved": "17%"}}}, "atoms_in_the_cell": {"O": 74, "Ta": 20, "W": 8}, "density_g_per_cm3": 6.814, "youngs_modulus_gpa": 73.968, "mean_coordination": 5.429, "mean_bond_length_angstrom": 1.915, "formation_energy_ev_per_atom": -2.768, "bulk_modulus_gpa": 52.427, "shear_modulus_gpa": 29.24, "failures": [], "structure_from_the_learned_potential": {"cubic_cell_side_angstrom": 11.592, "positions_angstrom": {"O": [[0.077, 1.283, 6.262], [2.924, 0.553, 10.557], [5.328, 9.442, 0.943], [0.307, 7.943, 9.364], [1.143, 5.851, 8.005], [2.234, 0.355, 7.136], [4.068, 5.731, 8.925], [10.739, 4.738, 9.353], [9.829, 5.934, 7.079], [6.295, 2.534, 5.525], [5.138, 9.66, 6.7], [0.786, 0.056, 0.852], [4.193, 2.191, 7.004], [1.846, 3.377, 7.485], [7.939, 5.513, 5.835], [1.283, 5.542, 3.339], [2.183, 8.466, 2.936], [5.499, 3.227, 0.088], [9.247, 4.173, 11.506], [7.55, 0.988, 3.486], [9.908, 1.246, 9.294], [11.073, 7.444, 3.021], [3.415, 2.017, 1.077], [10.62, 10.55, 5.03], [2.768, 1.965, 4.709], [9.205, 8.083, 1.031], [10.751, 4.997, 4.706], [1.667, 10.975, 4.672], [4.467, 7.168, 2.044], [10.812, 3.489, 2.351], [1.391, 1.732, 2.672], [8.929, 0.685, 5.874], [1.434, 4.864, 10.465], [7.564, 3.133, 1.958], [0.176, 2.672, 0.061], [2.71, 9.546, 0.426], [7.776, 1.981, 10.971], [8.053, 2.19, 7.773], [7.65, 9.152, 7.47], [10.016, 8.206, 7.692], [9.105, 9.845, 3.014], [5.374, 0.334, 11.325], [5.211, 9.876, 9.361], [6.809, 5.565, 0.929], [3.295, 3.157, 9.754], [7.077, 8.479, 10.534], [3.424, 6.751, 4.858], [11.398, 5.681, 0.847], [4.928, 2.027, 3.208], [7.338, 10.295, 4.846], [6.776, 4.809, 10.068], [0.85, 7.5, 5.487], [4.712, 9.343, 3.697], [9.163, 7.896, 5.009], [0.89, 9.659, 7.12], [7.183, 7.627, 3.04], [6.254, 0.254, 7.11], [5.977, 4.205, 7.504], [7.926, 10.659, 0.183], [9.823, 9.938, 10.066], [10.159, 3.269, 6.856], [10.267, 0.87, 3.17], [5.566, 1.952, 9.206], [6.935, 6.752, 8.106], [8.542, 3.329, 4.53], [9.545, 6.963, 9.969], [9.148, 5.897, 2.759], [9.981, 0.877, 0.55], [10.484, 11.101, 7.641], [0.849, 10.464, 9.852], [7.418, 11.163, 9.359], [3.442, 11.256, 2.44], [6.068, 4.673, 3.506], [6.632, 7.555, 5.657]], "Ta": [[8.415, 7.354, 6.575], [4.469, 2.009, 10.751], [9.867, 1.365, 7.336], [7.427, 3.728, 0.243], [11.27, 1.73, 1.807], [10.996, 6.444, 8.542], [6.697, 2.685, 3.696], [2.376, 4.655, 8.933], [8.944, 11.406, 4.11], [3.82, 8.985, 2.087], [10.973, 5.425, 2.703], [6.196, 10.264, 11.124], [6.11, 6.221, 2.474], [9.254, 7.932, 2.983], [8.886, 0.523, 10.723], [6.261, 2.155, 7.405], [11.168, 9.522, 8.544], [11.13, 4.333, 11.163], [8.893, 8.432, 10.848], [5.956, 9.156, 5.098]], "W": [[5.901, 5.468, 8.71], [6.404, 10.299, 8.051], [1.839, 10.935, 11.243], [0.5, 11.032, 5.92], [9.395, 4.402, 5.658], [1.869, 7.08, 4.177], [2.54, 1.962, 6.5], [3.233, 1.383, 2.72]]}}, "structure_relaxed_by_dft": {"cubic_cell_side_angstrom": 11.52, "positions_angstrom": {"O": [[0.168, 1.297, 6.193], [2.896, 0.595, 10.527], [5.268, 9.332, 0.875], [0.342, 7.907, 9.327], [1.134, 5.819, 7.985], [2.242, 0.308, 7.116], [4.035, 5.778, 8.929], [10.676, 4.674, 9.341], [9.796, 5.877, 7.056], [6.24, 2.583, 5.509], [5.186, 9.551, 6.502], [0.772, 0.016, 0.9], [4.158, 2.16, 7.004], [1.833, 3.354, 7.497], [7.9, 5.454, 5.83], [1.243, 5.483, 3.24], [2.118, 8.418, 2.852], [5.457, 3.208, 0.202], [9.194, 4.124, 11.424], [7.484, 0.97, 3.484], [9.826, 1.232, 9.232], [11.005, 7.434, 2.98], [3.339, 2.069, 1.097], [10.604, 10.5, 4.971], [2.749, 1.979, 4.692], [9.002, 7.989, 1.062], [10.697, 4.976, 4.65], [1.742, 10.872, 4.631], [4.436, 7.089, 2.031], [10.745, 3.514, 2.174], [1.336, 1.721, 2.688], [8.909, 0.691, 5.85], [1.44, 4.858, 10.467], [7.58, 3.141, 2.001], [0.226, 2.573, 11.506], [2.68, 9.442, 0.348], [7.714, 1.93, 10.954], [8.047, 2.257, 7.692], [7.636, 9.094, 7.441], [9.965, 8.153, 7.644], [9.098, 9.831, 2.945], [5.323, 0.316, 11.273], [5.098, 9.813, 9.221], [6.823, 5.573, 0.967], [3.316, 3.181, 9.736], [6.957, 8.353, 10.41], [3.387, 6.703, 4.756], [11.27, 5.752, 0.806], [4.903, 1.954, 3.19], [7.367, 10.193, 4.793], [6.711, 4.738, 10.059], [0.803, 7.423, 5.423], [4.643, 9.341, 3.639], [9.093, 7.855, 4.996], [0.922, 9.539, 7.058], [7.004, 7.744, 3.198], [6.235, 0.279, 7.004], [5.9, 4.212, 7.493], [7.866, 10.455, 0.136], [9.748, 9.885, 9.975], [10.224, 3.271, 6.838], [10.18, 0.941, 3.135], [5.57, 1.971, 9.189], [6.983, 6.696, 8.148], [8.515, 3.274, 4.534], [9.489, 6.956, 9.942], [9.01, 5.907, 2.805], [9.912, 0.775, 0.517], [10.53, 11.073, 7.568], [0.832, 10.461, 9.765], [7.3, 11.074, 9.294], [3.378, 11.178, 2.334], [5.994, 4.651, 3.493], [6.56, 7.439, 5.748]], "Ta": [[8.357, 7.288, 6.584], [4.456, 2.009, 10.733], [9.859, 1.397, 7.288], [7.389, 3.689, 0.268], [11.201, 1.686, 1.72], [10.915, 6.399, 8.553], [6.641, 2.668, 3.683], [2.377, 4.663, 8.917], [8.924, 11.36, 4.086], [3.777, 8.925, 2.035], [10.858, 5.408, 2.65], [6.108, 10.168, 10.957], [6.086, 6.207, 2.498], [9.197, 7.921, 3.008], [8.789, 0.45, 10.615], [6.234, 2.165, 7.381], [11.117, 9.46, 8.486], [11.092, 4.284, 11.147], [8.757, 8.417, 10.814], [6.043, 8.971, 4.86]], "W": [[5.863, 5.463, 8.716], [6.291, 10.201, 7.884], [1.818, 10.873, 11.172], [0.567, 10.945, 5.884], [9.369, 4.362, 5.645], [1.817, 7.028, 4.093], [2.498, 1.938, 6.491], [3.183, 1.372, 2.714]]}}, "run_times": ["melt and quench on the learned potential PET-MAD-S 1.6 (with VASP's single points, to correct its pressure), 6 runs (98 to 102 atoms): 3,815 to 9,985 s each on 4 vCPUs (Intel Xeon).", "r²SCAN+rVV10 relaxation in VASP, 6 runs (98 to 102 atoms): 519 to 2,400 s each on 16 vCPUs (AMD EPYC, Intel Xeon).", "r²SCAN response to a field in VASP, 4 runs (98 to 102 atoms): 2,667 to 5,368 s each on 16 vCPUs (AMD EPYC).", "r²SCAN+rVV10 force constants in VASP, 4 runs (98 to 102 atoms): 588 to 1,049 s each on 16 vCPUs (AMD EPYC, Intel Xeon).", "r²SCAN+rVV10 elastic constants in VASP, 4 runs (102 atoms): 1,144 to 2,195 s each on 16 vCPUs (AMD EPYC).", "HSE06 levels in VASP, 4 runs (98 to 102 atoms): 223 to 434 s each on 16 vCPUs (AMD EPYC).", "r²SCAN optical spectrum in VASP, 4 runs (98 to 102 atoms): 637 to 1,259 s each on 16 vCPUs (AMD EPYC, Intel Xeon).", "r²SCAN response to a field in VASP (again, by damped steps, as the Born charges had missed their sum rule), 3 runs (98 to 102 atoms): 3,256 to 6,485 s each on 16 vCPUs (AMD EPYC).", "r²SCAN+rVV10 elastic constants in VASP, with no result, 2 runs: 1,389 to 1,512 s each on 16 vCPUs (AMD EPYC)."]}